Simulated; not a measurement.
{"formula": "Y2MoO5", "space_group": "Pnma", "property": "magnetic ground state among collinear orders", "method": {"name": "r²SCAN+U (U = 2.7 eV on Mo)", "program": "dft", "known_error": "On oxides and halides with a U in our tests, it told rightly whether a magnet has a net moment or is an antiferromagnet in 158 of 184, missed measured ordered moments by 0.3 μB on average, and gave an order to 10 of 11 that really have none. Its competing phases and elements may have used one too. Put on one zero, their energies agreed within 0.13 meV per atom in nine of ten, but about one magnetic run in fifty ended in another state."}, "notes": ["The moments are spins alone, and a site's is that within a sphere whose radius is about 0.4 of its atom's shortest bond. That holds only a third to three quarters of a 4d or 5d ion's spin.", "A label such as O4 counts that element's sites, in the structure's order.", "The gap in r²SCAN+U may be too narrow, but a U on Mo or W can also open a gap in a crystal that is really a metal."], "caution": "Some of these results are doubtful; see the notes after them.", "values": {"magnetic_order": "ferromagnetic", "kind_of_order_is_decided_in_this_method": false, "net_moment_μB_per_formula_unit": 2.0, "magnetisation_T": 0.26, "site_moments_μB": {"Mo": 1.19, "O4": 0.03}, "list_of_orders": [{"order": "spins opposed in half of the Mo–Mo pairs at 3.32 Å, none at 5.29 Å and all at 5.84 Å", "energy_meV_per_magnetic_atom": -0.7}, {"order": "spins opposed in half of the Mo–Mo pairs at 3.32 Å, none at 5.29 Å and none at 5.84 Å", "energy_meV_per_magnetic_atom": -0.4}, {"order": "spins opposed in half of the Mo–Mo pairs at 3.32 Å, half at 5.29 Å and all at 5.84 Å", "energy_meV_per_magnetic_atom": 0.0}, {"order": "parallel spins", "energy_meV_per_magnetic_atom": 0}, {"order": "spins opposed in all of the Mo–Mo pairs at 3.32 Å, none at 5.29 Å and none at 5.84 Å", "energy_meV_per_magnetic_atom": 0.6}]}, "structure": {"cell": {"a": 9.566, "b": 6.512, "c": 5.84}, "sites": [["Y", "8d", 0.1735, 0.001, 0.0286], ["Mo", "4c", 0.4994, 0.25, 0.9444], ["O", "4c", 0.0037, 0.25, 0.9309], ["O", "4c", 0.1832, 0.25, 0.3392], ["O", "4c", 0.2918, 0.25, 0.8188], ["O", "8d", 0.0901, 0.5306, 0.6562]], "relaxed_in": "r²SCAN+U (U = 2.7 eV on Mo)", "starting_structure": "a calculated one from the Alexandria database"}, "ground_state": {"method": "r²SCAN+U", "program": "dft", "energy_above_hull_meV_per_atom": 33}, "notes_on_the_results": {"notes": ["By their coarse meshes of k-points, the list's energies can be several meV off.", "The magnetic order is undecided, since the lowest states are too close to rank with confidence. One of them has opposed spins and no net moment, and the values are for another.", "No state is clearly lower than this one, of those found from 18 collinear starts. The list's distances and energies, per Mo, are from rougher runs with fewer k-points, on the structure relaxed from parallel spins. With the full k-points, and relaxed only where that promised a gain, the best other state lies 0.7 meV per Mo lower. That is so slight that parallel spins are shown by convention. The gap depends on the order: in r²SCAN+U and on the same k-points, another state, with opposed spins and no net moment, has a gap that is 0.46 eV wider. In the rougher runs, an opposed order at +1.2 meV per Mo has a gap in r²SCAN+U that is 0.66 eV wider than parallel spins'. The list leaves out further states, from +0.2 up.", "The electrons with a U may settle in several states, and this is the lowest that a search found in this cell.", "A U works against bonds between atoms of Mo or W, and favours moments in their place: in our tests with r²SCAN, it removed the pairs of MoO₂'s measured structure, and took the real La₂Mo₂O₇ from 9 to 67 meV per atom above the hull. Here such atoms have moments and lie near enough to bond, so those moments, the structure and any gap may be false, and the crystal may seem more stable than it is."]}}